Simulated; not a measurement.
{"formula": "Rb2CoPdO4", "space_group": "Amm2", "property": "magnetic ground state among collinear orders", "method": {"name": "r²SCAN+U (U = 2.3 eV on Co)", "program": "dft", "known_error": "On oxides and halides with a U in our tests, it told rightly whether a magnet has a net moment or is an antiferromagnet in 158 of 184, missed measured ordered moments by 0.3 μB on average, and gave an order to 10 of 11 that really have none. Its competing phases and elements may have used any of our builds. Put on one zero, their energies agreed within 0.13 meV per atom in nine of ten, but about one magnetic run in fifty ended in another state."}, "notes": ["The moments are spins alone, and a site's is that within a sphere whose radius is about 0.4 of its atom's shortest bond.", "A label such as O1 counts that element's sites, in the structure's order.", "In our tests on oxides, the gap in r²SCAN with a U missed measured ones by 0.5 eV on average, and was about as often too wide as too narrow."], "caution": "Some of these results are doubtful; see the notes after them.", "values": {"magnetic_order": "antiferromagnetic", "kind_of_order_is_decided_in_this_method": true, "net_moment_μB_per_formula_unit": 0.0, "site_moments_μB": {"Co": [2.01, -2.01], "O1": [0.15, -0.15], "O2": [0.16, -0.16]}, "list_of_orders": [{"order": "spins opposed in all of the Co–Co pairs at 4.79 Å, none at 5.67 Å and half at 6.47 Å", "energy_meV_per_magnetic_atom": -0.6}, {"order": "parallel spins", "energy_meV_per_magnetic_atom": 0}, {"order": "spins opposed in none of the Co–Co pairs at 4.79 Å, none at 5.67 Å and all at 6.47 Å", "energy_meV_per_magnetic_atom": 0.3}, {"order": "the ground state's order (spins opposed in all of the Co–Co pairs at 4.79 Å, all at 5.67 Å and half at 6.47 Å)", "energy_meV_per_magnetic_atom": 9.5}]}, "structure": {"cell": {"a": 5.689, "b": 4.839, "c": 11.908}, "sites": [["Rb", "2a", 0, 0, 0], ["Rb", "2b", 0.5, 0, 0.3842], ["Co", "2a", 0, 0, 0.6931], ["Pd", "2b", 0.5, 0, 0.6878], ["O", "4c", 0.2208, 0, 0.5861], ["O", "4c", 0.229, 0, 0.7949]], "relaxed_in": "r²SCAN+U (U = 2.3 eV on Co)", "starting_structure": "a calculated one from the Open Quantum Materials Database"}, "ground_state": {"method": "r²SCAN+U", "program": "dft", "energy_above_hull_meV_per_atom": 77}, "notes_on_the_results": {"notes": ["By their coarse meshes of k-points, the list's energies can be several meV off.", "Spins are opposed in all of the Co–Co pairs at 4.84 Å and in all at 5.69 Å. The spins form alternating (111) layers, 3.5 Å apart.", "This is the lowest state found from 11 collinear starts. The list's distances and energies, per Co, are from rougher runs with fewer k-points, on the structure relaxed from parallel spins. With the two compared states relaxed and with the full k-points, this state lies 8.5 meV per Co below parallel spins. The order that is lowest in the list has no final run to set against this one, so the pattern of the opposed spins is in doubt. The list leaves out further states, from +10.2 up. In the list, the states at −0.6, 0 and +0.3 are metals.", "The electrons with a U may settle in several states, and this is the lowest that a search found in this cell."]}}